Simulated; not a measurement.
{"step": "RhCp(CO)* → Rh(Cp)* + CO*", "abbreviations": {"Cp": "cyclopentadienyl, C5H5"}, "face": "MnP-type RhSi(011)", "about": "Part of a network of reactions for the thermal atomic layer deposition of RhSi on itself. The slab was cut from the crystal at rev-vdW-DF2's lattice (a = 5.570, b = 3.107, c = 6.393 Å), and is 7.0 Å thick, with its lowest 50% of atoms held and Si outermost. In rev-vdW-DF2 it had the lowest surface energy of 38 endings of 9 low-index faces that aren't polar, each in its smallest cell, at chemical potentials midway between those of the film's equilibria with its two neighbouring solids. In rev-vdW-DF2's tests of this slab with Cl, CO and an adatom, a finer k-mesh than the energies' moved an energy of adsorption by up to 0.02 eV (1.2%), and more held layers by 0.05 eV (3.8%), where the percentages are of those energies' mean size. The film is taken to be this form of the crystal, though it may grow in another, or be amorphous.", "method": "Plane-wave PAW DFT in our DFT code. rev-vdW-DF2 made the structures and vibrations, from starts that learned potentials proposed, and r²SCAN+rVV10, optB88-vdW and RPBE are single points on those structures. optB88-vdW is close kin to rev-vdW-DF2, so their agreement shows little, and RPBE has no dispersion, so it binds large fragments too weakly. A star marks what is adsorbed. Each fragment is alone in its cell on a clean face, where a film that grows is crowded and rough. Energies are electronic, with no zero-point energy unless they say so. The slab is Rh48Si48, with its lowest 48 atoms held, in a cell of 1.58 nm² by 25 Å, with a dipole correction. Its k-mesh is 2×2 shifted for structures and 2×2 shifted for energies, which are extrapolated from a Gaussian smearing of 0.2 eV. Each energy had a search for lower electronic states. rev-vdW-DF2's also tested for a magnet, and the other methods have spin only where it found one. Wavenumbers are with the slab held still, so by the reduced mass the stretch of a bond to one of its atoms is too low, by up to about half where that atom is much the lighter. Reactants and products are each at their lowest found, and apart, from runs that aren't among those timed here. Atoms count as bonded within 1.22 times the sum of their covalent radii plus 0.1 Å, and hollows of different stacking aren't told apart.", "search": "The learned potential PET-MAD began 18 scans and 40 guesses with the bonds half made, and refined the lowest, which it also tried at 24 other places. Another learned potential climbed from 32 copies of the lowest tops. DFT tried 2 of the lowest paths, and a lower one may exist. Moves between sites and conformers are taken to be faster than the step. One calculator jumped between all these structures, which is the likely cause of any warning on its trajectory's energy.", "known_errors": ["Against 15 barriers of small molecules on Ru, Rh, Ir and NiAl, derived from measurements (three are those of functionals that match molecular beams, one of them RPBE), the mean absolute error was 0.41 eV (46% of the mean size) in rev-vdW-DF2, 0.50 (55%) in r²SCAN+rVV10, 0.35 (39%) in optB88-vdW and 0.16 (18%) in RPBE. On average rev-vdW-DF2 put the 7 from the gas 0.56 eV (77%) too low, the 5 splittings on the surface 0.29 eV (31%) too low and the 3 recombinations 0.28 eV (22%) too high. In rev-vdW-DF2, 29 differences between them of over 0.2 eV (0.87 on average) were 58% off, and 86% had the right sign. So rev-vdW-DF2 missed our pass mark (0.2 eV and 25%, with differences under 50% off and 85% right in sign). RPBE met it. Trends between faces are barely tested. No measured case had a halogen, a precursor or a large ligand, or was on Mo or a silicide.", "In all 26 whole reactions that were checked against tabulated enthalpies (of metal halides, carbonyls and RuO₄), all four methods put the way from the gaseous precursor to the film too far uphill, by a mean 1.6 to 1.9 eV a molecule (47% to 57% of the mean size). Their spread doesn't show this error, and how it's shared among the steps is unknown.", "A random 162 steps were searched again on PET-MAD alone, about three times as hard and from another seed. In rev-vdW-DF2 its top was over 0.1 eV lower (about 14% of a typical barrier) in 24, and that much higher in 11. Only 10 of the lower ones were converged saddles that lead to the products, and those were at most 0.5 eV lower.", "As a test of the program alone, VASP made r²SCAN+rVV10 single points on the same structures for 1099 steps of smaller fragments without spin. Its barriers differed from our DFT code's by a mean 0.004 eV (0.6% of their mean size), and by at most 0.03."], "outcome": "The top is a saddle that was converged on DFT's forces, with a negative curvature along its mode. DFT relaxations from its two sides gave the structures before and after it. Those could stop at 0.05 eV/Å, so either may be a shelf and no true minimum.", "top_above_the_reactants_eV": {"rev-vdW-DF2": 0.05, "r²SCAN+rVV10": 0.04, "optB88-vdW": 0.03, "RPBE": -0.01, "range": "0.06 eV, of values near zero (0.02 eV without RPBE)"}, "reaction_energy_eV": {"rev-vdW-DF2": -0.11, "r²SCAN+rVV10": -0.08, "optB88-vdW": -0.12, "RPBE": -0.27, "range": "0.19 eV, 131% of their mean size (0.04 eV without RPBE)", "signs": "agree"}, "rates": {"about": "By transition-state theory, at kT/h over the highest in free energy of the top and the two sides, with no tunnelling, diffusion or count of equivalent paths. Where two fragments meet, a constant is per site, and is to be multiplied by both coverages. The adsorbate's atoms vibrate harmonically on a rigid slab, with imaginary modes and those under 50 cm⁻¹ raised to that, which understates the entropy of what is loosely bound.", "°C": [200, 300, 400], "forward": {"rev-vdW-DF2_zero_point_change_to_the_top_eV": -0.01, "rev-vdW-DF2_prefactor_over_the_top_at_300_°C_per_s": "3.9e+12", "log10_rate_constant_per_s": {"rev-vdW-DF2": [12.2, 12.3, 12.3], "r²SCAN+rVV10": [12.2, 12.3, 12.4], "optB88-vdW": [12.4, 12.4, 12.5], "RPBE": [12.8, 12.7, 12.7], "range": [0.6, 0.4, 0.4], "range_without_RPBE": [0.2, 0.1, 0.2]}}, "backward": {"rev-vdW-DF2_zero_point_change_to_the_top_eV": -0.01, "rev-vdW-DF2_prefactor_over_the_top_at_300_°C_per_s": "4.6e+12", "log10_rate_constant_per_s": {"rev-vdW-DF2": [11.0, 11.3, 11.5], "r²SCAN+rVV10": [11.4, 11.6, 11.8], "optB88-vdW": [11.1, 11.4, 11.6], "RPBE": [9.9, 10.4, 10.8], "range": [1.5, 1.2, 1.0], "range_without_RPBE": [0.4, 0.3, 0.3]}}}, "in_rev-vdW-DF2": {"apart": {"RhCp(CO)*": "Rh to 2 Rh and 2 Si; C to 1 Rh", "Rh(Cp)*": "Rh to 2 Rh and 2 Si", "CO*": "C to 2 Rh"}, "along_the_path": {"before": {"eV_against_the_top_on_the_structures_mesh": -0.05, "parting_Rh1–C12_Å": 2.04, "bonded": "Rh to 2 Rh and 2 Si; C to 1 Rh"}, "top": {"eV_against_the_top_on_the_structures_mesh": 0.0, "parting_Rh1–C12_Å": 2.44, "bonded": "Rh to 2 Rh and 2 Si; C to 1 Rh"}, "after": {"eV_against_the_top_on_the_structures_mesh": -0.21, "parting_Rh1–C12_Å": 3.46, "bonded": "Rh to 2 Rh and 2 Si; C to 2 Rh"}}, "at_the_top": {"bonds_to_the_slab_Å": {"Rh1–Si(s)": [2.38, 2.42], "Rh1–Rh(s)": [2.72, 2.79], "C12–Rh(s)": [1.92]}, "own_bonds_Å": {"Rh1–C2": 2.23, "Rh1–C4": 2.25, "C2–C4": 1.43, "Rh1–C6": 2.25, "C4–C6": 1.44, "Rh1–C8": 2.26, "C6–C8": 1.43, "Rh1–C10": 2.21, "C2–C10": 1.44, "C8–C10": 1.44, "Rh1–C12": 2.44, "C12–O13": 1.17}, "bader_charge_e": -0.29, "bader_charges_e": {"Rh1": -0.05, "C2": -0.08, "C4": -0.08, "C6": -0.07, "C8": -0.07, "C10": -0.09, "C12": 0.89, "O13": -1.13}, "work_function_eV": {"clean": 4.84, "with_it": 4.28}, "d_band_centre_of_the_bonded_atoms_when_clean_eV": -2.06, "largest_move_of_a_slab_atom_Å": 0.2, "wavenumbers_cm-1": "81i 38 50 56 58 128 135 159 278 304 324 353 404 416 558 564 787 802 805 808 824 885 891 982 996 1037 1040 1098 1245 1325 1326 1394 1410 1896 3121 3138 3145 3153 3161", "structure_Å": "Rh1 0.00 0.00 1.70; C2 1.57 0.55 3.19; H3 2.36 1.27 2.98; C4 0.30 0.82 3.77; H5 -0.07 1.80 4.09; C6 -0.42 -0.42 3.87; H7 -1.43 -0.54 4.26; C8 0.41 -1.46 3.37; H9 0.16 -2.52 3.33; C10 1.63 -0.86 2.91; H11 2.47 -1.39 2.45; C12 -2.28 0.85 1.46; O13 -2.91 1.11 2.41; Rh(s) 0.95 -0.33 -0.91; Rh(s) -1.66 0.66 -0.35; Si(s) -0.86 -1.60 0.16; Si(s) 0.47 1.80 0.16"}}, "run_times": ["a search for a fragment's poses with the learned potential PET-MAD (109 atoms): 1,516 s on 16 vCPUs (Intel Xeon).", "a search for a step's saddles with the learned potential PET-MAD (109 atoms): 698 s on 16 vCPUs (AMD EPYC).", "rev-vdW-DF2 search for a saddle and its ends in our DFT code, with the learned potential PET-MAD choosing the steps, 2 runs (109 atoms): 621 to 766 s each on 16 vCPUs (AMD EPYC).", "rev-vdW-DF2 relaxation of a slab in our DFT code (96 atoms): 34 s on 16 vCPUs (AMD EPYC).", "rev-vdW-DF2 single point on a slab in our DFT code, with a search for lower electronic states, 3 runs (96 to 109 atoms): 30 to 251 s each on 16 vCPUs (AMD EPYC).", "r²SCAN+rVV10 single point on a slab in our DFT code, with a search for lower electronic states, 2 runs (96 to 109 atoms): 138 to 171 s each on 16 vCPUs (AMD EPYC).", "optB88-vdW single point on a slab in our DFT code, with a search for lower electronic states, 2 runs (96 to 109 atoms): 26 to 87 s each on 16 vCPUs (AMD EPYC).", "RPBE single point on a slab in our DFT code, with a search for lower electronic states, 2 runs (96 to 109 atoms): 19 to 32 s each on 16 vCPUs (AMD EPYC).", "searches for saddles and their ends with a learned potential, and not DFT (109 atoms): 31 s on one shared H100.", "rev-vdW-DF2 force constants of an adsorbate by finite differences in our DFT code, 3 runs (109 atoms): 613 to 920 s each on 16 vCPUs (AMD EPYC)."]}